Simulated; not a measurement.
{"formula": "InTi3S6", "space_group": "P-3m1", "property": "orbital make-up of the electronic states", "method": {"name": "r²SCAN+rVV10, with Löwdin's projections of the states", "program": "our DFT code", "known_error": "In our tests on 61 crystals, our DFT code and VASP agreed within 0.05 eV on a centre and 1 point on a share nine times in ten, but another choice of orbitals often changes a share by 10 to 60% of itself, and typically moves a centre by 0.1 eV, or by 0.3 for an early metal's d and 0.7 for a metal's p."}, "notes": ["Our DFT code projects the states on free atoms' orbitals, made orthogonal by Löwdin's method, and our own script averages over energy, so counts and shares are approximate.", "A shell's centre is the mean energy of the middle 80% of its filled states, over all its element's atoms, and its marks are the means around their 10% and 90% points. Its count includes its share of the bonds, so a formally empty shell has one too.", "Energies are from the Fermi level, and states are counted down to −17 eV. A shell may have gaps between its marks, so its centre is a mean and needn't be a level. Weight in a distant band can pull a mark far out, and the centre too.", "Densities of states are of both spins, and are converged to about 5%, except beside narrow peaks and in dips. Those at the Fermi level are averaged over about 0.1 eV, so beside a steep edge they take in its tail.", "The rest of the states lies in shells that aren't named, such as most elements' outer s, or in no orbital, as between the atoms. Most metals' empty p shells aren't projected on, so their neighbours' counts and shares take in part of that weight.", "These states are calculated without spin–orbit coupling, which would split In 5p."], "caution": "The crystal's structure or ground state is in some doubt; see the notes after the results.", "structure": {"cell": {"a": 3.404, "c": 19.628}, "sites": [["In", "1a", 0, 0, 0], ["Ti", "1b", 0, 0, 0.5], ["Ti", "2c", 0, 0, 0.2093], ["S", "2d", "1/3", "2/3", 0.1348], ["S", "2d", "1/3", "2/3", 0.4282], ["S", "2d", "1/3", "2/3", 0.7201]], "relaxed_in": "r²SCAN+rVV10", "starting_structure": "a calculated one, made by putting other elements into a structure from the Materials Project or the Crystallography Open Database and relaxing it with the learned potential PET-OMat"}, "values": {"filled_shells": {"In 5s": {"electrons_per_atom": 1.5, "centre_eV": -4.14, "lower_mark_eV": -7.3, "upper_mark_eV": -1.8}, "In 5p": {"electrons_per_atom": 1.3, "centre_eV": null, "lower_mark_eV": null, "upper_mark_eV": -0.4}, "Ti 3d": {"electrons_per_atom": 2.7, "centre_eV": null, "lower_mark_eV": null, "upper_mark_eV": -1.4}, "S 3p": {"electrons_per_atom": 4.6, "centre_eV": -3.52, "lower_mark_eV": -5.4, "upper_mark_eV": -1.7}}, "states_at_the_fermi_level_per_eV_per_atom": 0.31, "mean_states_per_eV_per_atom_in_ranges_from_the_fermi_level": {"−1.5 to 0 eV": 0.19, "−0.3 to 0 eV": 0.21, "0 to 0.3 eV": 0.48, "0 to 1.5 eV": 0.83}, "shares_at_the_fermi_level_percent": {"Ti 3d": 66, "S 3p": 13, "In 5p": 13, "In 5s": 3, "the rest": 5}, "states_at_the_fermi_level_per_eV_per_atom_of_its_element": {"In 5s": 0.094, "In 5p": 0.39, "Ti 3d": 0.68, "S 3p": 0.069}}, "ground_state": {"method": "r²SCAN+rVV10", "program": "our DFT code", "energy_above_hull_meV_per_atom": 62, "magnetic_order": "none"}, "notes_on_the_results": {"notes": ["Part of In 5p lies far down, among the s bands, which pull its lower mark down to −11.6 eV, and can pull its centre too, which comes out at −4.48 eV, so neither is given as a value.", "Part of Ti 3d lies far down, among the s bands, which pull its lower mark down to −8.5 eV, and can pull its centre too, which comes out at −3.60 eV, so neither is given as a value.", "Within 1.5 eV of the Fermi level the density of states, per eV and atom and averaged over about 0.1 eV, is highest (1.51) at the upper end of that range. Within 1.5 eV of the Fermi level it is lowest (0.095) at −0.45 eV.", "The remaining notes are on the crystal's structure and ground state.", "The crystal's relaxation moved far from the starting structure."]}, "run_times": {"this_property": ["Our DFT code, r²SCAN+rVV10 single point with density of states (10 atoms, 432 k-points, 1,936-point k-mesh for the density of states): 21 s on 16 vCPUs (Intel Xeon)."]}}